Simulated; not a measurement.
{"formula": "PbZrF6", "space_group": "Fm-3m", "property": "refractive index and optical absorption", "method": {"name": "r²SCAN with spin–orbit coupling, by independent particles, with the shift that would give HSE06's gap without the coupling, and without excitons, local fields or phonons", "program": "dft", "known_error": "In our tests it missed 15 measured gaps of compounds of Tl, Pb or Bi by 0.4 eV on average, mostly too low, and eight refractive indices were 4% too high."}, "notes": ["Each transition is smeared by 0.1 eV, which limits how well an onset is placed.", "In our tests on five halides of Tl or Pb, HSE06's gap with the coupling was 0.4 to 1.0 eV narrower than the measured one.", "The remaining notes are on the crystal's structure and ground state.", "The gap of a halide in r²SCAN is typically 25 to 35% too narrow, by our tests.", "With spin–orbit coupling a gap in r²SCAN is usually too narrow, so it needn't be nearer the real one than the gap without."], "caution": "The crystal's structure or ground state is in some doubt; see the notes after the results.", "values": {"refractive_index_at_long_wavelengths": 1.48, "electronic_permittivity": 2.18, "refractive_index_at_589_nm": 1.49, "abbe_number": 44, "onset_of_direct_absorption_at_1_per_μm_eV": 6.29, "onset_above_band_gap_eV": 0.0, "onset_of_direct_absorption_at_10_per_μm_eV": 6.47, "direct_absorption_at_589_nm_per_μm": 0, "efficiency_of_an_ideal_solar_cell_0.5_μm_thick_by_direct_absorption_percent": 0.0}, "structure": {"cell": {"a": 8.946}, "sites": [["Pb", "4a", 0, 0, 0], ["Zr", "4b", 0.5, 0.5, 0.5], ["F", "24e", 0.2746, 0, 0]], "relaxed_in": "r²SCAN", "starting_structure": "a calculated one from the Open Quantum Materials Database"}, "ground_state": {"method": "r²SCAN", "program": "dft", "energy_above_hull_meV_per_atom": 67, "magnetic_order": "none"}, "notes_on_the_results": {"notes": ["Every transition is moved up by 0.96 eV, which without the coupling would make the least direct gap 6.93 eV, as in HSE06. The coupling narrows r²SCAN's least direct gap by 0.64 eV, to 5.33 eV, which the shift makes 6.29 eV. It narrows r²SCAN's band gap by 0.64 eV, and the same change turns the 6.93 eV in HSE06 into 6.29 eV.", "Up to 13 eV, the mean ε₂, smoothed by 0.1 eV, has peaks of 1.5 at 6.9 eV, 3.3 at 8.7 eV, 5.6 at 9.4 eV and 1.3 at 10.7 eV.", "Without the coupling, by the same functional and shift, absorption would reach 1 per μm at 6.95 eV, which is 0.02 eV above its band gap of 6.93 eV; the index at 589 nm would be 1.48; the Abbe number would be 48.5; a film's efficiency would be 0.0%.", "The remaining notes are on the crystal's structure and ground state.", "The crystal lies 67 meV per atom above another structure of this formula, one from the Materials Project in space group Cmme."]}, "run_times": {"this_property": ["HSE06 single point with band energies (8 atoms, 3×3×3 k-mesh, bands at 3 k-points): 10 s on 16 vCPUs (Intel Xeon).", "r²SCAN+SOC single point with band energies (8 atoms, 4×4×4 k-mesh, with a search for the band edges over many further k-points): 6 s on 16 vCPUs (Intel Xeon).", "r²SCAN+SOC single point with independent-particle optics (8 atoms, 5×5×5 k-mesh, 30×30×30 k-mesh for the optics, 152 bands): 7.2 min on 16 vCPUs (Intel Xeon).", "r²SCAN single point with independent-particle optics (8 atoms, 5×5×5 k-mesh, 30×30×30 k-mesh for the optics, 76 bands): 34 s on 16 vCPUs (Intel Xeon).", "r²SCAN single point with independent-particle optics (8 atoms, 5×5×5 k-mesh, 76 bands, k·p interpolation between the k-points): 24 s on 4 vCPUs (Intel Xeon).", "Together these used 2.2 vCPU-hours."]}}